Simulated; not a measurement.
{"formula": "MgHg2CdTe4", "space_group": "I-42m", "property": "point defect", "of": {"defect": "F on Te's site"}, "method": {"name": "HSE06 supercell at one k-point, with the atoms held where r²SCAN+rVV10 left them after a search in PBEsol, and corrected for its size", "program": "VASP 6.6.1, with our DFT code for the band gap and the permittivities, and pydefect 0.10.1 for the correction", "known_error": "Twenty donors' levels were 0.13 eV from measured ones on average, but the eight deeper than 0.1 eV were 0.3 off and the worst 1.2."}, "notes": ["Charges from +1 to −3 were calculated, in a supercell of 48 atoms whose images lie 12.2 Å apart. There, at one mean-value k-point, away from Γ, VASP relaxed 22 defect structures with PBEsol, and then, with r²SCAN+rVV10, the best at each charge that the defect held. A relaxation stops, often at its first step in the second functional, once it is predicted to gain under 4 meV more in the first or 8 meV in the second, and that gain is counted. One that runs out of steps may have up to 50 meV left. The size correction (after Kumagai and Oba) uses a static permittivity of 13.0 to 15.5 by axis.", "Only the nearest neighbours are listed, so longer bonds may be left out.", "A shallow level's depth isn't the hybrid's own, since the model takes its mass and permittivity from the study in r²SCAN.", "The remaining notes are on the crystal's structure and ground state.", "The ground state's two gaps alone don't show whether spin–orbit coupling has inverted the bands.", "Without spin–orbit coupling, a narrow gap in r²SCAN+rVV10 of a compound of Sb, Te, Hg or Tl can be too wide as well as too narrow.", "With spin–orbit coupling a gap in r²SCAN+rVV10 is usually too narrow, unless the bands are inverted, so it needn't be nearer the real one than the gap without."], "structure": {"cell": {"a": 6.513, "c": 12.954}, "sites": [["Mg", "2a", 0, 0, 0], ["Hg", "4d", 0, 0.5, 0.25], ["Cd", "2b", 0, 0, 0.5], ["Te", "8i", 0.2475, 0.2475, 0.1231]], "relaxed_in": "r²SCAN+rVV10", "starting_structure": "a calculated one from the Alexandria database"}, "values": {"host_band_gap_eV": 1.11, "stable_charges": [1, 0], "transition_levels": [{"charges": "+1/0", "above_valence_band_eV": 1.11, "below_conduction_band_eV": 0.0, "kind": "shallow donor"}]}, "ground_state": {"method": "r²SCAN+rVV10", "program": "our DFT code", "energy_above_hull_meV_per_atom": 11, "magnetic_order": "none"}, "notes_on_the_results": {"notes": ["VASP then ran HSE06 on three of the defect's structures and on the perfect cell, with the atoms held. Those are the states that were stable in r²SCAN or might become so, and the hybrid hasn't tested any other charge. The valence-band top is the perfect cell's highest level, moved by r²SCAN's step from its k-point to the true top, and the gap of 1.1 eV is HSE06's by our DFT code. These values leave out spin–orbit coupling, which narrows the ground state's gap by 0.24 eV.", "As the Fermi level rises through the gap, the defect's charge goes from +1 to 0. (+1/0) is shallow: no deeper state of its electron was found, and a hydrogen-like model with a calculated band mass of 0.093 free-electron masses binds it by under 0.01 eV. No negative state was found to be stable in the gap (though the crossing (+1/−1) lies only 0.04 eV inside the conduction band).", "Counting from the valence-band top, the study from r²SCAN+rVV10's energies, in the same gap, has (+1/−1) at 0.90 eV.", "At a charge of +1, it has 1 Mg at 1.85 Å and 1 Cd at 2.29 Å, where Te had 1 Mg at 2.78 Å, 1 Cd at 2.82 Å and 2 Hg at 2.83 Å (of which 2 Hg are now 4.15 to 4.29 Å away), and lies 1.0 Å off the site, and 2 Hg atoms have moved 0.7 Å away from the defect's site."]}, "run_times": {"this_property": ["Our DFT code, r²SCAN single point, 2 runs (8 atoms): 9 s (32 k-points) and 15 s (147 k-points) on 4 vCPUs (AMD EPYC).", "Our DFT code, r²SCAN single point with band energies, 3 runs (8 atoms, 75 k-points): from 11 s (bands at 3 k-points) to 27 s (bands at 61 k-points) on 4 vCPUs (AMD EPYC), summing to 50 s.", "Our DFT code, HSE06 single point (8 atoms, 75 k-points): 44 s on 16 vCPUs (AMD EPYC).", "Our DFT code, r²SCAN DFPT Γ-point phonons, permittivity and Born charges with their ground state (8 atoms, 147 k-points, further k-points of its own for the field's response): 89 s on 16 vCPUs (AMD EPYC).", "pydefect, finite-size charge corrections, 27 runs: 2 to 4 s each on 4 vCPUs, summing to 67 s.", "Its runs, timed or not, include those on the perfect crystal, and the semilocal search for the defect's structures."]}}